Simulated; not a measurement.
{"series": "Dopants on 3.12% of the Zn sites of Zn₂SnO₄ (7.7×10²⁰ cm⁻³)", "what_changes": "the dopant", "about": "These values are gathered from the members' own records, and the series may have further members that aren't given here. A pair of members is compared in the methods that have both. The methods disagree on it if two put it in opposite orders, each by more than any stated margin, and it's otherwise too close to tell if one is within that margin. Signs are counted likewise. A percentage is null where the mean size is within the margin. Agreement between methods doesn't show that they're right.", "quantities": [{"quantity": "free electrons for each dopant, with holes negative", "methods_and_checks": ["Plane-wave PAW calculations in VASP 6.6.1 (our patched build) of ordered supercells with the undoped lattice, on r²SCAN's structures (with rVV10 in a layered host), with no spin–orbit coupling. Our own script unfolds their bands onto the host's."], "members": [{"member": "Al", "note": "It takes the site Zn 4a, beside 6 O.", "r²SCAN": 1.0, "TASK": 1.0, "LAK": 1.0}, {"member": "Si", "note": "It takes the site Zn 4c, beside 4 O. Another site or form lies close, and the other methods might prefer it.", "r²SCAN": 2.0, "TASK": 2.0, "LAK": 2.0}, {"member": "Ti", "note": "It takes the site Zn 4a, beside 6 O. In r²SCAN, TASK and LAK it has a moment.", "r²SCAN": 1.0, "TASK": 1.0, "LAK": 1.0}, {"member": "Ga", "note": "It takes the site Zn 4a, beside 6 O. Another site or form lies close, and the other methods might prefer it.", "r²SCAN": 1.0, "TASK": 1.0, "LAK": 1.0}, {"member": "Ge", "note": "It takes the site Zn 4a, beside 6 O. Another site or form lies close, and the other methods might prefer it. In r²SCAN, TASK and LAK its effect on the Fermi level is uncertain.", "r²SCAN": 2.0, "TASK": 2.0, "LAK": 2.0}, {"member": "Zr", "note": "It takes the site Zn 4a, beside 6 O. Another site or form lies close, and the other methods might prefer it.", "r²SCAN": 2.0, "TASK": 2.0, "LAK": 2.0}, {"member": "Mo", "note": "It takes the site Zn 4a, beside 6 O. In r²SCAN, TASK and LAK it has a moment.", "r²SCAN": 1.0, "TASK": 1.0, "LAK": 1.0}, {"member": "In", "note": "It takes the site Zn 4a, beside 6 O. Another site or form lies close, and the other methods might prefer it.", "r²SCAN": 1.0, "TASK": 1.0, "LAK": 1.0}, {"member": "Sb", "note": "It takes the site Zn 4c, beside 4 O. In r²SCAN, TASK and LAK its effect on the Fermi level is uncertain.", "r²SCAN": 1.0, "TASK": 1.0, "LAK": 1.0}, {"member": "Ce", "note": "It takes the site Zn 4c, beside 4 O. The run for its stress leaves a force of 0.17 eV/Å, so its structure is uncertain. That run and the bands' may have filled the dopant's orbitals otherwise than the relaxation, so its strain and levels are uncertain too. In r²SCAN, TASK and LAK it has a moment. In r²SCAN, TASK and LAK its effect on the Fermi level is uncertain.", "r²SCAN": 1.0, "TASK": 1.0, "LAK": 1.0}, {"member": "Hf", "note": "It takes the site Zn 4a, beside 6 O.", "r²SCAN": 2.0, "TASK": 2.0, "LAK": 2.0}, {"member": "Ta", "note": "It takes the site Zn 4a, beside 6 O. It lowers its site's symmetry to the point group 1. Another site or form lies close, and the other methods might prefer it. In TASK its free carriers couldn't be counted reliably. In r²SCAN and LAK its effect on the Fermi level is uncertain. In TASK a band edge isn't well defined.", "r²SCAN": 1.0, "LAK": 1.0}, {"member": "W", "note": "It takes the site Zn 4a, beside 6 O. In r²SCAN, TASK and LAK it has a moment.", "r²SCAN": 1.0, "TASK": 1.0, "LAK": 1.0}], "agreement": {"margin": 0.15, "all methods": {"on_each_member's_sign": {"agree": 13, "disagree": 0}, "on_each_pair's_order": {"agree": 36, "disagree": 0, "too_close_to_tell": 42}}, "LAK against r²SCAN": {"on_each_member's_sign": {"agree": 13, "disagree": 0}, "on_each_pair's_order": {"agree": 36, "disagree": 0, "too_close_to_tell": 42}, "mean_difference": 0.0, "mean_absolute_difference_as_percent_of_the_mean_size": 0.0, "mean_absolute_difference_in_changes_between_members_as_percent_of_their_mean_size": 0.0}, "TASK against r²SCAN": {"on_each_member's_sign": {"agree": 12, "disagree": 0}, "on_each_pair's_order": {"agree": 32, "disagree": 0, "too_close_to_tell": 34}, "mean_difference": 0.0, "mean_absolute_difference_as_percent_of_the_mean_size": 0.0, "mean_absolute_difference_in_changes_between_members_as_percent_of_their_mean_size": 0.0}}}, {"quantity": "the change in the gap between the host's band edges, at the undoped lattice, in eV", "methods_and_checks": ["Plane-wave PAW calculations in VASP 6.6.1 (our patched build) of ordered supercells with the undoped lattice, on r²SCAN's structures (with rVV10 in a layered host), with no spin–orbit coupling. Our own script unfolds their bands onto the host's. None of these functionals has the carriers' dynamical screening, which narrows a real doped crystal's gap, and only the hybrid has part of their exchange. The gap's narrowing by carriers missed our check: for Si in β-Ga₂O₃ and Zn in GaAs, HSE06 gave only about 12% of that inferred from measurements, and the meta-GGAs about 5%. It missed our check on the differences between one host's dopants. The array's shape matters. For 147 dopants in two shapes of cell, scaled to one concentration, r²SCAN's change of gap differed by a median of 0.012 eV (28% of it), and for one in ten by over 0.04 eV, or more than its own size. The edges are the host's own, at 0.56 of the way from Γ to Z and at Γ, and each is the mean of any states that the dopant splits, at one k-point of the cell. Its own states, a split-off one or another valley may lie further into the gap."], "members": [{"member": "Al", "note": "It takes the site Zn 4a, beside 6 O.", "r²SCAN": -0.031, "TASK": -0.05, "LAK": -0.03}, {"member": "Si", "note": "It takes the site Zn 4c, beside 4 O. Another site or form lies close, and the other methods might prefer it.", "r²SCAN": -0.1, "TASK": -0.147, "LAK": -0.098}, {"member": "Ti", "note": "It takes the site Zn 4a, beside 6 O. In r²SCAN, TASK and LAK it has a moment.", "r²SCAN": 0.014, "TASK": -0.016, "LAK": 0.019}, {"member": "Ga", "note": "It takes the site Zn 4a, beside 6 O. Another site or form lies close, and the other methods might prefer it.", "r²SCAN": -0.05, "TASK": -0.07, "LAK": -0.048}, {"member": "Ge", "note": "It takes the site Zn 4a, beside 6 O. Another site or form lies close, and the other methods might prefer it. In r²SCAN, TASK and LAK its effect on the Fermi level is uncertain.", "r²SCAN": -0.136, "TASK": -0.181, "LAK": -0.133}, {"member": "Zr", "note": "It takes the site Zn 4a, beside 6 O. Another site or form lies close, and the other methods might prefer it.", "r²SCAN": -0.029, "TASK": -0.07, "LAK": -0.024}, {"member": "Mo", "note": "It takes the site Zn 4a, beside 6 O. In r²SCAN, TASK and LAK it has a moment.", "r²SCAN": 0.02, "TASK": -0.002, "LAK": 0.022}, {"member": "In", "note": "It takes the site Zn 4a, beside 6 O. Another site or form lies close, and the other methods might prefer it.", "r²SCAN": -0.046, "TASK": -0.07, "LAK": -0.042}, {"member": "Sb", "note": "It takes the site Zn 4c, beside 4 O. In r²SCAN, TASK and LAK its effect on the Fermi level is uncertain.", "r²SCAN": 0.333, "TASK": 0.224, "LAK": 0.318}, {"member": "Ce", "note": "It takes the site Zn 4c, beside 4 O. The run for its stress leaves a force of 0.17 eV/Å, so its structure is uncertain. That run and the bands' may have filled the dopant's orbitals otherwise than the relaxation, so its strain and levels are uncertain too. In r²SCAN, TASK and LAK it has a moment. In r²SCAN, TASK and LAK its effect on the Fermi level is uncertain.", "r²SCAN": 0.072, "TASK": 0.052, "LAK": 0.08}, {"member": "Hf", "note": "It takes the site Zn 4a, beside 6 O.", "r²SCAN": -0.042, "TASK": -0.084, "LAK": -0.039}, {"member": "Ta", "note": "It takes the site Zn 4a, beside 6 O. It lowers its site's symmetry to the point group 1. Another site or form lies close, and the other methods might prefer it. In TASK its free carriers couldn't be counted reliably. In r²SCAN and LAK its effect on the Fermi level is uncertain. In TASK a band edge isn't well defined.", "r²SCAN": 0.38, "LAK": 0.329}, {"member": "W", "note": "It takes the site Zn 4a, beside 6 O. In r²SCAN, TASK and LAK it has a moment.", "r²SCAN": -0.013, "TASK": -0.012, "LAK": 0.043}], "agreement": {"margin": 0.01, "all methods": {"on_each_member's_sign": {"agree": 10, "disagree": 2, "too_close_to_tell": 1}, "on_each_pair's_order": {"agree": 68, "disagree": 2, "too_close_to_tell": 8}}, "LAK against r²SCAN": {"on_each_member's_sign": {"agree": 12, "disagree": 1}, "on_each_pair's_order": {"agree": 70, "disagree": 2, "too_close_to_tell": 6}, "mean_difference": 0.00192, "mean_absolute_difference_as_percent_of_the_mean_size": 12.4, "mean_absolute_difference_in_changes_between_members_as_percent_of_their_mean_size": 13.0}, "TASK against r²SCAN": {"on_each_member's_sign": {"agree": 10, "disagree": 1, "too_close_to_tell": 1}, "on_each_pair's_order": {"agree": 57, "disagree": 0, "too_close_to_tell": 9}, "mean_difference": -0.0348, "mean_absolute_difference_as_percent_of_the_mean_size": 47.4, "mean_absolute_difference_in_changes_between_members_as_percent_of_their_mean_size": 23.9}}}, {"quantity": "the change in the gap once the lattice is free, in eV", "methods_and_checks": ["Plane-wave PAW calculations in VASP 6.6.1 (our patched build) of ordered supercells with the undoped lattice, on r²SCAN's structures (with rVV10 in a layered host), with no spin–orbit coupling. Our own script unfolds their bands onto the host's. None of these functionals has the carriers' dynamical screening, which narrows a real doped crystal's gap, and only the hybrid has part of their exchange. The gap's narrowing by carriers missed our check: for Si in β-Ga₂O₃ and Zn in GaAs, HSE06 gave only about 12% of that inferred from measurements, and the meta-GGAs about 5%. It missed our check on the differences between one host's dopants. The array's shape matters. For 147 dopants in two shapes of cell, scaled to one concentration, r²SCAN's change of gap differed by a median of 0.012 eV (28% of it), and for one in ten by over 0.04 eV, or more than its own size. The edges are the host's own, at 0.56 of the way from Γ to Z and at Γ, and each is the mean of any states that the dopant splits, at one k-point of the cell. Its own states, a split-off one or another valley may lie further into the gap. To that is added the undoped host's change of gap, in r²SCAN, under the strain that would free the doped cell."], "members": [{"member": "Al", "note": "It takes the site Zn 4a, beside 6 O.", "r²SCAN": -0.032, "TASK": -0.052, "LAK": -0.032}, {"member": "Si", "note": "It takes the site Zn 4c, beside 4 O. Another site or form lies close, and the other methods might prefer it.", "r²SCAN": -0.118, "TASK": -0.164, "LAK": -0.116}, {"member": "Ti", "note": "It takes the site Zn 4a, beside 6 O. In r²SCAN, TASK and LAK it has a moment.", "r²SCAN": -0.005, "TASK": -0.036, "LAK": -0.001}, {"member": "Ga", "note": "It takes the site Zn 4a, beside 6 O. Another site or form lies close, and the other methods might prefer it.", "r²SCAN": -0.062, "TASK": -0.083, "LAK": -0.06}, {"member": "Ge", "note": "It takes the site Zn 4a, beside 6 O. Another site or form lies close, and the other methods might prefer it. In r²SCAN, TASK and LAK its effect on the Fermi level is uncertain.", "r²SCAN": -0.165, "TASK": -0.21, "LAK": -0.162}, {"member": "Zr", "note": "It takes the site Zn 4a, beside 6 O. Another site or form lies close, and the other methods might prefer it.", "r²SCAN": -0.089, "TASK": -0.13, "LAK": -0.084}, {"member": "Mo", "note": "It takes the site Zn 4a, beside 6 O. In r²SCAN, TASK and LAK it has a moment.", "r²SCAN": -0.014, "TASK": -0.035, "LAK": -0.012}, {"member": "In", "note": "It takes the site Zn 4a, beside 6 O. Another site or form lies close, and the other methods might prefer it.", "r²SCAN": -0.084, "TASK": -0.108, "LAK": -0.08}, {"member": "Sb", "note": "It takes the site Zn 4c, beside 4 O. In r²SCAN, TASK and LAK its effect on the Fermi level is uncertain.", "r²SCAN": 0.277, "TASK": 0.169, "LAK": 0.262}, {"member": "Ce", "note": "It takes the site Zn 4c, beside 4 O. The run for its stress leaves a force of 0.17 eV/Å, so its structure is uncertain. That run and the bands' may have filled the dopant's orbitals otherwise than the relaxation, so its strain and levels are uncertain too. In r²SCAN, TASK and LAK it has a moment. In r²SCAN, TASK and LAK its effect on the Fermi level is uncertain.", "r²SCAN": 0.005, "TASK": -0.015, "LAK": 0.013}, {"member": "Hf", "note": "It takes the site Zn 4a, beside 6 O.", "r²SCAN": -0.099, "TASK": -0.141, "LAK": -0.095}, {"member": "Ta", "note": "It takes the site Zn 4a, beside 6 O. It lowers its site's symmetry to the point group 1. Another site or form lies close, and the other methods might prefer it. In TASK its free carriers couldn't be counted reliably. In r²SCAN and LAK its effect on the Fermi level is uncertain. In TASK a band edge isn't well defined.", "r²SCAN": 0.325, "LAK": 0.274}, {"member": "W", "note": "It takes the site Zn 4a, beside 6 O. In r²SCAN, TASK and LAK it has a moment.", "r²SCAN": -0.049, "TASK": -0.048, "LAK": 0.008}], "agreement": {"margin": 0.01, "all methods": {"on_each_member's_sign": {"agree": 10, "disagree": 1, "too_close_to_tell": 2}, "on_each_pair's_order": {"agree": 70, "disagree": 2, "too_close_to_tell": 6}}, "LAK against r²SCAN": {"on_each_member's_sign": {"agree": 10, "disagree": 0, "too_close_to_tell": 3}, "on_each_pair's_order": {"agree": 70, "disagree": 2, "too_close_to_tell": 6}, "mean_difference": 0.00192, "mean_absolute_difference_as_percent_of_the_mean_size": 11.9, "mean_absolute_difference_in_changes_between_members_as_percent_of_their_mean_size": 13.8}, "TASK against r²SCAN": {"on_each_member's_sign": {"agree": 10, "disagree": 0, "too_close_to_tell": 2}, "on_each_pair's_order": {"agree": 61, "disagree": 0, "too_close_to_tell": 5}, "mean_difference": -0.0348, "mean_absolute_difference_as_percent_of_the_mean_size": 42.0, "mean_absolute_difference_in_changes_between_members_as_percent_of_their_mean_size": 24.8}}}, {"quantity": "the Fermi level's depth into the conduction band, in eV", "methods_and_checks": ["Plane-wave PAW calculations in VASP 6.6.1 (our patched build) of ordered supercells with the undoped lattice, on r²SCAN's structures (with rVV10 in a layered host), with no spin–orbit coupling. Our own script unfolds their bands onto the host's. The rise of the absorption edge, or of the Fermi level over the valence edge, missed our check: for 10 donors in oxides and GaN, HSE06's was always above the measured one, by a median of 0.24 eV, or 82%, and the meta-GGAs' by 0.23 to 0.29 eV. It had the right order in 39 of the 41 pairs of one lab's samples that differ by over 0.05 eV. Between two shapes of cell, for 120 donors and acceptors in r²SCAN, the dopant's effect on the Fermi level differed by a median of 0.006 eV (2% of its depth), and for one in ten by over 0.04 eV (9%). Its effect on the mass differed by under 4% of the mass for nine in ten."], "members": [{"member": "Al", "note": "It takes the site Zn 4a, beside 6 O.", "r²SCAN": 0.96, "TASK": 0.882, "LAK": 0.939}, {"member": "Si", "note": "It takes the site Zn 4c, beside 4 O. Another site or form lies close, and the other methods might prefer it.", "r²SCAN": 1.371, "TASK": 1.279, "LAK": 1.352}, {"member": "Ti", "note": "It takes the site Zn 4a, beside 6 O. In r²SCAN, TASK and LAK it has a moment.", "r²SCAN": 0.96, "TASK": 0.887, "LAK": 0.935}, {"member": "Ga", "note": "It takes the site Zn 4a, beside 6 O. Another site or form lies close, and the other methods might prefer it.", "r²SCAN": 0.968, "TASK": 0.89, "LAK": 0.946}, {"member": "Ge", "note": "It takes the site Zn 4a, beside 6 O. Another site or form lies close, and the other methods might prefer it. In r²SCAN, TASK and LAK its effect on the Fermi level is uncertain.", "r²SCAN": 1.384, "TASK": 1.296, "LAK": 1.362}, {"member": "Zr", "note": "It takes the site Zn 4a, beside 6 O. Another site or form lies close, and the other methods might prefer it.", "r²SCAN": 1.362, "TASK": 1.271, "LAK": 1.341}, {"member": "Mo", "note": "It takes the site Zn 4a, beside 6 O. In r²SCAN, TASK and LAK it has a moment.", "r²SCAN": 0.948, "TASK": 0.874, "LAK": 0.928}, {"member": "In", "note": "It takes the site Zn 4a, beside 6 O. Another site or form lies close, and the other methods might prefer it.", "r²SCAN": 0.966, "TASK": 0.888, "LAK": 0.944}, {"member": "Sb", "note": "It takes the site Zn 4c, beside 4 O. In r²SCAN, TASK and LAK its effect on the Fermi level is uncertain.", "r²SCAN": 0.737, "TASK": 0.727, "LAK": 0.735}, {"member": "Ce", "note": "It takes the site Zn 4c, beside 4 O. The run for its stress leaves a force of 0.17 eV/Å, so its structure is uncertain. That run and the bands' may have filled the dopant's orbitals otherwise than the relaxation, so its strain and levels are uncertain too. In r²SCAN, TASK and LAK it has a moment. In r²SCAN, TASK and LAK its effect on the Fermi level is uncertain.", "r²SCAN": 0.937, "TASK": 0.864, "LAK": 0.917}, {"member": "Hf", "note": "It takes the site Zn 4a, beside 6 O.", "r²SCAN": 1.368, "TASK": 1.276, "LAK": 1.347}, {"member": "Ta", "note": "It takes the site Zn 4a, beside 6 O. It lowers its site's symmetry to the point group 1. Another site or form lies close, and the other methods might prefer it. In TASK its free carriers couldn't be counted reliably. In r²SCAN and LAK its effect on the Fermi level is uncertain. In TASK a band edge isn't well defined.", "r²SCAN": 0.687, "LAK": 0.711}, {"member": "W", "note": "It takes the site Zn 4a, beside 6 O. In r²SCAN, TASK and LAK it has a moment.", "r²SCAN": 0.978, "TASK": 0.873, "LAK": 0.901}], "agreement": {"margin": 0.03, "all methods": {"on_each_member's_sign": {"agree": 13, "disagree": 0}, "on_each_pair's_order": {"agree": 50, "disagree": 0, "too_close_to_tell": 28}}, "LAK against r²SCAN": {"on_each_member's_sign": {"agree": 13, "disagree": 0}, "on_each_pair's_order": {"agree": 50, "disagree": 0, "too_close_to_tell": 28}, "mean_difference": -0.0206, "mean_absolute_difference_as_percent_of_the_mean_size": 2.3, "mean_absolute_difference_in_changes_between_members_as_percent_of_their_mean_size": 7.2}, "TASK against r²SCAN": {"on_each_member's_sign": {"agree": 12, "disagree": 0}, "on_each_pair's_order": {"agree": 39, "disagree": 0, "too_close_to_tell": 27}, "mean_difference": -0.0777, "mean_absolute_difference_as_percent_of_the_mean_size": 7.2, "mean_absolute_difference_in_changes_between_members_as_percent_of_their_mean_size": 9.1}}}, {"quantity": "the electrons' optical mass, in free electron masses", "methods_and_checks": ["Plane-wave PAW calculations in VASP 6.6.1 (our patched build) of ordered supercells with the undoped lattice, on r²SCAN's structures (with rVV10 in a layered host), with no spin–orbit coupling. Our own script unfolds their bands onto the host's. The masses missed our check against measured plasma energies: for 10 pairs of host and dopant, HSE06's median error was 32%, and the meta-GGAs' 19 to 34%. In HSE06, Mo in In₂O₃ got no mass, and counts as a miss. P in Ge was within 1%, Sn in In₂O₃ about 10% too light, C in GaAs 45% too heavy, and Nb in SrTiO₃ 65% too light. Two labs' masses for Al in ZnO themselves differ by a factor of 1.8. Between two shapes of cell, for 120 donors and acceptors in r²SCAN, the dopant's effect on the Fermi level differed by a median of 0.006 eV (2% of its depth), and for one in ten by over 0.04 eV (9%). Its effect on the mass differed by under 4% of the mass for nine in ten."], "members": [{"member": "Al", "note": "It takes the site Zn 4a, beside 6 O.", "r²SCAN": 0.402, "TASK": 0.419, "LAK": 0.402}, {"member": "Si", "note": "It takes the site Zn 4c, beside 4 O. Another site or form lies close, and the other methods might prefer it.", "r²SCAN": 0.472, "TASK": 0.488, "LAK": 0.468}, {"member": "Ti", "note": "It takes the site Zn 4a, beside 6 O. In r²SCAN, TASK and LAK it has a moment.", "r²SCAN": 0.417, "TASK": 0.427, "LAK": 0.41}, {"member": "Ga", "note": "It takes the site Zn 4a, beside 6 O. Another site or form lies close, and the other methods might prefer it.", "r²SCAN": 0.398, "TASK": 0.415, "LAK": 0.399}, {"member": "Ge", "note": "It takes the site Zn 4a, beside 6 O. Another site or form lies close, and the other methods might prefer it. In r²SCAN, TASK and LAK its effect on the Fermi level is uncertain.", "r²SCAN": 0.462, "TASK": 0.473, "LAK": 0.459}, {"member": "Zr", "note": "It takes the site Zn 4a, beside 6 O. Another site or form lies close, and the other methods might prefer it.", "r²SCAN": 0.477, "TASK": 0.494, "LAK": 0.474}, {"member": "Mo", "note": "It takes the site Zn 4a, beside 6 O. In r²SCAN, TASK and LAK it has a moment.", "r²SCAN": 0.406, "TASK": 0.423, "LAK": 0.407}, {"member": "In", "note": "It takes the site Zn 4a, beside 6 O. Another site or form lies close, and the other methods might prefer it.", "r²SCAN": 0.398, "TASK": 0.414, "LAK": 0.399}, {"member": "Sb", "note": "It takes the site Zn 4c, beside 4 O. In r²SCAN, TASK and LAK its effect on the Fermi level is uncertain.", "r²SCAN": 0.441, "TASK": 0.456, "LAK": 0.441}, {"member": "Ce", "note": "It takes the site Zn 4c, beside 4 O. The run for its stress leaves a force of 0.17 eV/Å, so its structure is uncertain. That run and the bands' may have filled the dopant's orbitals otherwise than the relaxation, so its strain and levels are uncertain too. In r²SCAN, TASK and LAK it has a moment. In r²SCAN, TASK and LAK its effect on the Fermi level is uncertain.", "r²SCAN": 0.407, "TASK": 0.424, "LAK": 0.407}, {"member": "Hf", "note": "It takes the site Zn 4a, beside 6 O.", "r²SCAN": 0.474, "TASK": 0.49, "LAK": 0.47}, {"member": "Ta", "note": "It takes the site Zn 4a, beside 6 O. It lowers its site's symmetry to the point group 1. Another site or form lies close, and the other methods might prefer it. In TASK its free carriers couldn't be counted reliably. In r²SCAN and LAK its effect on the Fermi level is uncertain. In TASK a band edge isn't well defined.", "r²SCAN": 0.438, "LAK": 0.439}, {"member": "W", "note": "It takes the site Zn 4a, beside 6 O. In r²SCAN, TASK and LAK it has a moment.", "r²SCAN": 0.41, "TASK": 0.422, "LAK": 0.407}], "agreement": {"margin": 0.04, "all methods": {"on_each_member's_sign": {"agree": 13, "disagree": 0}, "on_each_pair's_order": {"agree": 30, "disagree": 0, "too_close_to_tell": 48}}, "LAK against r²SCAN": {"on_each_member's_sign": {"agree": 13, "disagree": 0}, "on_each_pair's_order": {"agree": 30, "disagree": 0, "too_close_to_tell": 48}, "mean_difference": -0.00154, "mean_absolute_difference_as_percent_of_the_mean_size": 0.5, "mean_absolute_difference_in_changes_between_members_as_percent_of_their_mean_size": null}, "TASK against r²SCAN": {"on_each_member's_sign": {"agree": 12, "disagree": 0}, "on_each_pair's_order": {"agree": 30, "disagree": 0, "too_close_to_tell": 36}, "mean_difference": 0.0151, "mean_absolute_difference_as_percent_of_the_mean_size": 3.5, "mean_absolute_difference_in_changes_between_members_as_percent_of_their_mean_size": null}}}, {"quantity": "the electrons' optical mass over that of the undoped host's rigid bands with as many, less one, in %", "methods_and_checks": ["Plane-wave PAW calculations in VASP 6.6.1 (our patched build) of ordered supercells with the undoped lattice, on r²SCAN's structures (with rVV10 in a layered host), with no spin–orbit coupling. Our own script unfolds their bands onto the host's. Between two shapes of cell, for 120 donors and acceptors in r²SCAN, the dopant's effect on the Fermi level differed by a median of 0.006 eV (2% of its depth), and for one in ten by over 0.04 eV (9%). Its effect on the mass differed by under 4% of the mass for nine in ten."], "members": [{"member": "Al", "note": "It takes the site Zn 4a, beside 6 O.", "r²SCAN": 1.0, "TASK": 1.0, "LAK": 1.0}, {"member": "Si", "note": "It takes the site Zn 4c, beside 4 O. Another site or form lies close, and the other methods might prefer it.", "r²SCAN": 1.0, "TASK": 1.0, "LAK": 1.0}, {"member": "Ti", "note": "It takes the site Zn 4a, beside 6 O. In r²SCAN, TASK and LAK it has a moment.", "r²SCAN": 5.0, "TASK": 3.0, "LAK": 3.0}, {"member": "Ga", "note": "It takes the site Zn 4a, beside 6 O. Another site or form lies close, and the other methods might prefer it.", "r²SCAN": 0.0, "TASK": 0.0, "LAK": 0.0}, {"member": "Ge", "note": "It takes the site Zn 4a, beside 6 O. Another site or form lies close, and the other methods might prefer it. In r²SCAN, TASK and LAK its effect on the Fermi level is uncertain.", "r²SCAN": -1.0, "TASK": -2.0, "LAK": -1.0}, {"member": "Zr", "note": "It takes the site Zn 4a, beside 6 O. Another site or form lies close, and the other methods might prefer it.", "r²SCAN": 2.0, "TASK": 2.0, "LAK": 2.0}, {"member": "Mo", "note": "It takes the site Zn 4a, beside 6 O. In r²SCAN, TASK and LAK it has a moment.", "r²SCAN": 2.0, "TASK": 2.0, "LAK": 2.0}, {"member": "In", "note": "It takes the site Zn 4a, beside 6 O. Another site or form lies close, and the other methods might prefer it.", "r²SCAN": 0.0, "TASK": 0.0, "LAK": 0.0}, {"member": "Sb", "note": "It takes the site Zn 4c, beside 4 O. In r²SCAN, TASK and LAK its effect on the Fermi level is uncertain.", "r²SCAN": 11.0, "TASK": 10.0, "LAK": 10.0}, {"member": "Ce", "note": "It takes the site Zn 4c, beside 4 O. The run for its stress leaves a force of 0.17 eV/Å, so its structure is uncertain. That run and the bands' may have filled the dopant's orbitals otherwise than the relaxation, so its strain and levels are uncertain too. In r²SCAN, TASK and LAK it has a moment. In r²SCAN, TASK and LAK its effect on the Fermi level is uncertain.", "r²SCAN": 2.0, "TASK": 2.0, "LAK": 2.0}, {"member": "Hf", "note": "It takes the site Zn 4a, beside 6 O.", "r²SCAN": 2.0, "TASK": 1.0, "LAK": 2.0}, {"member": "Ta", "note": "It takes the site Zn 4a, beside 6 O. It lowers its site's symmetry to the point group 1. Another site or form lies close, and the other methods might prefer it. In TASK its free carriers couldn't be counted reliably. In r²SCAN and LAK its effect on the Fermi level is uncertain. In TASK a band edge isn't well defined.", "r²SCAN": 10.0, "LAK": 10.0}, {"member": "W", "note": "It takes the site Zn 4a, beside 6 O. In r²SCAN, TASK and LAK it has a moment.", "r²SCAN": 3.0, "TASK": 1.0, "LAK": 2.0}], "agreement": {"margin": 8.0, "all methods": {"on_each_member's_sign": {"agree": 2, "disagree": 0, "too_close_to_tell": 11}, "on_each_pair's_order": {"agree": 10, "disagree": 0, "too_close_to_tell": 68}}, "LAK against r²SCAN": {"on_each_member's_sign": {"agree": 2, "disagree": 0, "too_close_to_tell": 11}, "on_each_pair's_order": {"agree": 10, "disagree": 0, "too_close_to_tell": 68}, "mean_difference": -0.308, "mean_absolute_difference_as_percent_of_the_mean_size": null, "mean_absolute_difference_in_changes_between_members_as_percent_of_their_mean_size": null}, "TASK against r²SCAN": {"on_each_member's_sign": {"agree": 1, "disagree": 0, "too_close_to_tell": 11}, "on_each_pair's_order": {"agree": 6, "disagree": 0, "too_close_to_tell": 60}, "mean_difference": -0.583, "mean_absolute_difference_as_percent_of_the_mean_size": null, "mean_absolute_difference_in_changes_between_members_as_percent_of_their_mean_size": null}}}, {"quantity": "the rise of the vertical absorption edge with electrons, at the undoped lattice, in eV", "methods_and_checks": ["Plane-wave PAW calculations in VASP 6.6.1 (our patched build) of ordered supercells with the undoped lattice, on r²SCAN's structures (with rVV10 in a layered host), with no spin–orbit coupling. Our own script unfolds their bands onto the host's. None of these functionals has the carriers' dynamical screening, which narrows a real doped crystal's gap, and only the hybrid has part of their exchange. The rise of the absorption edge, or of the Fermi level over the valence edge, missed our check: for 10 donors in oxides and GaN, HSE06's was always above the measured one, by a median of 0.24 eV, or 82%, and the meta-GGAs' by 0.23 to 0.29 eV. It had the right order in 39 of the 41 pairs of one lab's samples that differ by over 0.05 eV."], "members": [{"member": "Al", "note": "It takes the site Zn 4a, beside 6 O.", "r²SCAN": 0.922, "TASK": 0.821, "LAK": 0.902}, {"member": "Si", "note": "It takes the site Zn 4c, beside 4 O. Another site or form lies close, and the other methods might prefer it.", "r²SCAN": 1.265, "TASK": 1.124, "LAK": 1.248}, {"member": "Ti", "note": "It takes the site Zn 4a, beside 6 O. In r²SCAN, TASK and LAK it has a moment.", "r²SCAN": 0.967, "TASK": 0.861, "LAK": 0.947}, {"member": "Ga", "note": "It takes the site Zn 4a, beside 6 O. Another site or form lies close, and the other methods might prefer it.", "r²SCAN": 0.911, "TASK": 0.809, "LAK": 0.892}, {"member": "Ge", "note": "It takes the site Zn 4a, beside 6 O. Another site or form lies close, and the other methods might prefer it. In r²SCAN, TASK and LAK its effect on the Fermi level is uncertain.", "r²SCAN": 1.241, "TASK": 1.107, "LAK": 1.222}, {"member": "Zr", "note": "It takes the site Zn 4a, beside 6 O. Another site or form lies close, and the other methods might prefer it.", "r²SCAN": 1.326, "TASK": 1.192, "LAK": 1.31}, {"member": "Mo", "note": "It takes the site Zn 4a, beside 6 O. In r²SCAN, TASK and LAK it has a moment.", "r²SCAN": 0.957, "TASK": 0.855, "LAK": 0.94}, {"member": "In", "note": "It takes the site Zn 4a, beside 6 O. Another site or form lies close, and the other methods might prefer it.", "r²SCAN": 0.913, "TASK": 0.808, "LAK": 0.895}, {"member": "Sb", "note": "It takes the site Zn 4c, beside 4 O. In r²SCAN, TASK and LAK its effect on the Fermi level is uncertain.", "r²SCAN": 1.062, "TASK": 0.941, "LAK": 1.047}, {"member": "Ce", "note": "It takes the site Zn 4c, beside 4 O. The run for its stress leaves a force of 0.17 eV/Å, so its structure is uncertain. That run and the bands' may have filled the dopant's orbitals otherwise than the relaxation, so its strain and levels are uncertain too. In r²SCAN, TASK and LAK it has a moment. In r²SCAN, TASK and LAK its effect on the Fermi level is uncertain.", "r²SCAN": 1.002, "TASK": 0.906, "LAK": 0.99}, {"member": "Hf", "note": "It takes the site Zn 4a, beside 6 O.", "r²SCAN": 1.319, "TASK": 1.184, "LAK": 1.302}, {"member": "Ta", "note": "It takes the site Zn 4a, beside 6 O. It lowers its site's symmetry to the point group 1. Another site or form lies close, and the other methods might prefer it. In TASK its free carriers couldn't be counted reliably. In r²SCAN and LAK its effect on the Fermi level is uncertain. In TASK a band edge isn't well defined.", "r²SCAN": 1.06, "LAK": 1.034}, {"member": "W", "note": "It takes the site Zn 4a, beside 6 O. In r²SCAN, TASK and LAK it has a moment.", "r²SCAN": 0.955, "TASK": 0.849, "LAK": 0.934}], "agreement": {"margin": 0.03, "all methods": {"on_each_member's_sign": {"agree": 13, "disagree": 0}, "on_each_pair's_order": {"agree": 68, "disagree": 0, "too_close_to_tell": 10}}, "LAK against r²SCAN": {"on_each_member's_sign": {"agree": 13, "disagree": 0}, "on_each_pair's_order": {"agree": 69, "disagree": 0, "too_close_to_tell": 9}, "mean_difference": -0.0182, "mean_absolute_difference_as_percent_of_the_mean_size": 1.7, "mean_absolute_difference_in_changes_between_members_as_percent_of_their_mean_size": 2.1}, "TASK against r²SCAN": {"on_each_member's_sign": {"agree": 12, "disagree": 0}, "on_each_pair's_order": {"agree": 57, "disagree": 0, "too_close_to_tell": 9}, "mean_difference": -0.115, "mean_absolute_difference_as_percent_of_the_mean_size": 10.8, "mean_absolute_difference_in_changes_between_members_as_percent_of_their_mean_size": 9.9}}}, {"quantity": "the lattice's mean linear strain over the dopants' density, in Å³", "methods_and_checks": ["r²SCAN in VASP 6.6.1 (our patched build): the stress of an ordered supercell, relaxed at the undoped lattice, over the host's stiffness. Against measured lattices, for 17 dopants in Si, Ge, diamond, GaAs, GaSb and two oxides, the median error in the strain over the dopants' density was 0.25 Å³, or 9%, with every sign right, which passed our check. In those oxides, Nb's in SrTiO₃ was 1% too large, and Sn's in In₂O₃ 37% too small. It has no layered host."], "members": [{"member": "Al", "note": "It takes the site Zn 4a, beside 6 O.", "r²SCAN": -0.05}, {"member": "Si", "note": "It takes the site Zn 4c, beside 4 O. Another site or form lies close, and the other methods might prefer it.", "r²SCAN": 1.79}, {"member": "Ti", "note": "It takes the site Zn 4a, beside 6 O. In r²SCAN, TASK and LAK it has a moment.", "r²SCAN": 2.26}, {"member": "Ga", "note": "It takes the site Zn 4a, beside 6 O. Another site or form lies close, and the other methods might prefer it.", "r²SCAN": 1.16}, {"member": "Ge", "note": "It takes the site Zn 4a, beside 6 O. Another site or form lies close, and the other methods might prefer it. In r²SCAN, TASK and LAK its effect on the Fermi level is uncertain.", "r²SCAN": 2.74}, {"member": "Zr", "note": "It takes the site Zn 4a, beside 6 O. Another site or form lies close, and the other methods might prefer it.", "r²SCAN": 6.13}, {"member": "Mo", "note": "It takes the site Zn 4a, beside 6 O. In r²SCAN, TASK and LAK it has a moment.", "r²SCAN": 3.42}, {"member": "In", "note": "It takes the site Zn 4a, beside 6 O. Another site or form lies close, and the other methods might prefer it.", "r²SCAN": 3.94}, {"member": "Sb", "note": "It takes the site Zn 4c, beside 4 O. In r²SCAN, TASK and LAK its effect on the Fermi level is uncertain.", "r²SCAN": 5.59}, {"member": "Ce", "note": "It takes the site Zn 4c, beside 4 O. The run for its stress leaves a force of 0.17 eV/Å, so its structure is uncertain. That run and the bands' may have filled the dopant's orbitals otherwise than the relaxation, so its strain and levels are uncertain too. In r²SCAN, TASK and LAK it has a moment. In r²SCAN, TASK and LAK its effect on the Fermi level is uncertain.", "r²SCAN": 6.92}, {"member": "Hf", "note": "It takes the site Zn 4a, beside 6 O.", "r²SCAN": 5.75}, {"member": "Ta", "note": "It takes the site Zn 4a, beside 6 O. It lowers its site's symmetry to the point group 1. Another site or form lies close, and the other methods might prefer it. In TASK its free carriers couldn't be counted reliably. In r²SCAN and LAK its effect on the Fermi level is uncertain. In TASK a band edge isn't well defined.", "r²SCAN": 4.73}, {"member": "W", "note": "It takes the site Zn 4a, beside 6 O. In r²SCAN, TASK and LAK it has a moment.", "r²SCAN": 3.69}]}, {"quantity": "the scattering potential for electrons, in eV Å³", "methods_and_checks": ["Plane-wave PAW calculations in VASP 6.6.1 (our patched build) of ordered supercells with the undoped lattice, on r²SCAN's structures (with rVV10 in a layered host), with no spin–orbit coupling. Our own script unfolds their bands onto the host's. The array folds host states near the conduction edge onto each other, and the dopant's self-consistent potential mixes them. The scattering potential is the root-mean-square matrix element between those that first become nearly level, about 1.11 eV from the edge and 0.63 Å⁻¹ apart, times the cell's volume. Where a second band is nearly level at the same wavevector, the mean includes the element with it too, which may be zero by symmetry. In the Born approximation the rate of scattering between them goes as its square. It isn't a mobility, and says nothing of scattering between other states. It's left out where the dopant mixes them strongly with further levels. It hasn't been checked against measurements."], "members": [{"member": "Al", "note": "It takes the site Zn 4a, beside 6 O.", "r²SCAN": 22.0, "TASK": 28.0, "LAK": 22.0}, {"member": "Si", "note": "It takes the site Zn 4c, beside 4 O. Another site or form lies close, and the other methods might prefer it.", "r²SCAN": 90.0, "TASK": 100.0, "LAK": 93.0}, {"member": "Ti", "note": "It takes the site Zn 4a, beside 6 O. In r²SCAN, TASK and LAK it has a moment.", "r²SCAN": 13.0, "TASK": 17.0, "LAK": 11.0}, {"member": "Ga", "note": "It takes the site Zn 4a, beside 6 O. Another site or form lies close, and the other methods might prefer it.", "r²SCAN": 46.0, "TASK": 54.0, "LAK": 48.0}, {"member": "Ge", "note": "It takes the site Zn 4a, beside 6 O. Another site or form lies close, and the other methods might prefer it. In r²SCAN, TASK and LAK its effect on the Fermi level is uncertain.", "r²SCAN": 120.0, "TASK": 140.0, "LAK": 120.0}, {"member": "Zr", "note": "It takes the site Zn 4a, beside 6 O. Another site or form lies close, and the other methods might prefer it.", "r²SCAN": 54.0, "TASK": 67.0, "LAK": 55.0}, {"member": "Mo", "note": "It takes the site Zn 4a, beside 6 O. In r²SCAN, TASK and LAK it has a moment.", "r²SCAN": 16.0, "TASK": 23.0, "LAK": 16.0}, {"member": "In", "note": "It takes the site Zn 4a, beside 6 O. Another site or form lies close, and the other methods might prefer it.", "r²SCAN": 62.0, "TASK": 75.0, "LAK": 65.0}, {"member": "Sb", "note": "It takes the site Zn 4c, beside 4 O. In r²SCAN, TASK and LAK its effect on the Fermi level is uncertain.", "r²SCAN": 190.0, "TASK": 180.0, "LAK": 200.0}, {"member": "Ce", "note": "It takes the site Zn 4c, beside 4 O. The run for its stress leaves a force of 0.17 eV/Å, so its structure is uncertain. That run and the bands' may have filled the dopant's orbitals otherwise than the relaxation, so its strain and levels are uncertain too. In r²SCAN, TASK and LAK it has a moment. In r²SCAN, TASK and LAK its effect on the Fermi level is uncertain.", "r²SCAN": 42.0, "TASK": 48.0, "LAK": 44.0}, {"member": "Hf", "note": "It takes the site Zn 4a, beside 6 O.", "r²SCAN": 59.0, "TASK": 72.0, "LAK": 60.0}, {"member": "Ta", "note": "It takes the site Zn 4a, beside 6 O. It lowers its site's symmetry to the point group 1. Another site or form lies close, and the other methods might prefer it. In TASK its free carriers couldn't be counted reliably. In r²SCAN and LAK its effect on the Fermi level is uncertain. In TASK a band edge isn't well defined.", "r²SCAN": 130.0, "LAK": 120.0}, {"member": "W", "note": "It takes the site Zn 4a, beside 6 O. In r²SCAN, TASK and LAK it has a moment.", "r²SCAN": 18.0, "TASK": 26.0, "LAK": 17.0}], "agreement": {"margin": 10.0, "all methods": {"on_each_member's_sign": {"agree": 13, "disagree": 0}, "on_each_pair's_order": {"agree": 66, "disagree": 0, "too_close_to_tell": 12}}, "LAK against r²SCAN": {"on_each_member's_sign": {"agree": 13, "disagree": 0}, "on_each_pair's_order": {"agree": 66, "disagree": 0, "too_close_to_tell": 12}, "mean_difference": 0.692, "mean_absolute_difference_as_percent_of_the_mean_size": 4.1, "mean_absolute_difference_in_changes_between_members_as_percent_of_their_mean_size": 7.5}, "TASK against r²SCAN": {"on_each_member's_sign": {"agree": 12, "disagree": 0}, "on_each_pair's_order": {"agree": 55, "disagree": 0, "too_close_to_tell": 11}, "mean_difference": 8.17, "mean_absolute_difference_as_percent_of_the_mean_size": 16.1, "mean_absolute_difference_in_changes_between_members_as_percent_of_their_mean_size": 13.8}}}]}